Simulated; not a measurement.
{"formula": "C6H8BaO10S2", "space_group": "P-1", "property": "band gap under pressure", "method": {"name": "r²SCAN+rVV10, from cells of slightly less and more volume with the shape and atoms relaxed, at 0 K", "program": "dft", "known_error": "In our tests of r²SCAN on nine mostly stiff crystals without moments, the gap's dE/d ln V was on average 1.0 eV from the measured one and its dE/dP 7 meV per GPa, though a soft crystal's error per GPa can be many times that."}, "notes": ["The remaining notes are on the crystal's structure and ground state.", "The gap in r²SCAN+rVV10 is typically 20 to 30% too narrow, by our tests."], "caution": "The crystal's structure or ground state is in some doubt; see the notes after the results.", "values": {"gap_slope_with_pressure_meV_per_GPa": -59.2, "gap_slope_with_log_volume_eV": 2.08, "least_direct_gap_slope_with_log_volume_eV": 1.69, "hydrostatic_bulk_modulus_GPa": 35.1}, "structure": {"cell": {"a": 7.097, "b": 8.781, "c": 9.233, "alpha": 84.04, "beta": 87.76, "gamma": 85.09}, "sites": [["Ba", "2i", 0.2132, 0.2927, 0.0671], ["H", "2i", 0.1195, 0.0481, 0.4461], ["H", "2i", 0.0401, 0.9116, 0.1477], ["H", "2i", 0.1693, 0.0404, 0.8344], ["H", "2i", 0.1565, 0.2735, 0.4271], ["H", "2i", 0.1738, 0.4091, 0.6322], ["H", "2i", 0.2206, 0.0898, 0.5817], ["H", "2i", 0.348, 0.6686, 0.1085], ["H", "2i", 0.3967, 0.8512, 0.5532], ["C", "2i", 0.2251, 0.5005, 0.5567], ["C", "2i", 0.2339, 0.4859, 0.4082], ["C", "2i", 0.2786, 0.634, 0.607], ["C", "2i", 0.2891, 0.608, 0.3091], ["C", "2i", 0.3477, 0.7506, 0.5124], ["C", "2i", 0.3515, 0.7371, 0.3635], ["O", "2i", 0.0836, 0.1225, 0.8675], ["O", "2i", 0.1151, 0.1219, 0.5177], ["O", "2i", 0.124, 0.8061, 0.7986], ["O", "2i", 0.1471, 0.5317, 0.8617], ["O", "2i", 0.1878, 0.3602, 0.3509], ["O", "2i", 0.2588, 0.9978, 0.2143], ["O", "2i", 0.2774, 0.5905, 0.1661], ["O", "2i", 0.4309, 0.6701, 0.8534], ["O", "2i", 0.4284, 0.0392, 0.6851], ["O", "2i", 0.5026, 0.1788, 0.8887], ["S", "2i", 0.2456, 0.6632, 0.7929], ["S", "2i", 0.4272, 0.8907, 0.2432]], "relaxed_in": "r²SCAN+rVV10", "starting_structure": "a measured one from the Crystallography Open Database"}, "ground_state": {"method": "r²SCAN+rVV10", "program": "dft", "energy_above_hull_meV_per_atom": 148, "band_gap_eV": 3.55, "magnetic_order": "none"}, "notes_on_the_results": {"notes": ["With 2% less and more volume (steps of 0.02 in ln V), and the shape and atoms relaxed, the pressure changes by +0.74 and −0.66 GPa, which is a bulk modulus of 35.1 GPa. Each 1% of volume changes a by 0.48%, b by 0.32% and c by 0.19%, and the angles too.", "The r²SCAN+rVV10 gap changes by −43 meV when squeezed and by +40 meV when stretched, so dE/d ln V is 2.08 eV and dE/dP is −59.2 meV per GPa.", "The least direct gap changes by −34 meV when squeezed and by +33 meV when stretched, so its dE/d ln V is 1.69 eV and its dE/dP is −48.1 meV per GPa.", "The remaining notes are on the crystal's structure and ground state.", "The crystal's relaxation moved far from the starting structure."]}, "run_times": {"this_property": ["r²SCAN+rVV10 relaxation in a fixed cell, 11 runs (54 atoms, 72 k-points): from 34 s (1 step) to 1.8 min (9 steps) on 16 vCPUs (AMD EPYC), summing to 14 min.", "r²SCAN+rVV10 single point with band energies, 3 runs (54 atoms, 24 k-points, bands at 57 k-points): 24 to 35 s each on 16 vCPUs (AMD EPYC), summing to 86 s.", "Together these used 4.1 vCPU-hours."]}}